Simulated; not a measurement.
{"formula": "C5H12CuN2O4", "space_group": "P-1", "property": "effective masses", "method": {"name": "r²SCAN+rVV10 without spin–orbit coupling or phonons, as the bare bands' conductivity masses, averaged over each edge's carriers at 300 K", "program": "The DFT code and BoltzTraP2 26.3.1"}, "notes": ["A carrier's mass is the harmonic mean over directions.", "The distance to the next band is the least at one k-point, among the states within 0.1 eV of the edge.", "The moments are held in their order, which a real crystal may have lost at 300 K. Another order, even of nearly the same energy, can halve or double a heavy mass.", "Values are capped at 50 mₑ. A heavier mass is only rough, and the interpolation's noise can make it far too light.", "The remaining notes are on the crystal's structure and ground state.", "Without a U, the gap in r²SCAN+rVV10 of a compound with moments on an open d shell can be several times too narrow.", "r²SCAN+rVV10 can choose the wrong magnetic order, or give one to a crystal that really has none."], "caution": "Some of these results are doubtful; see the notes after them.", "structure": {"cell": {"a": 6.071, "b": 8.205, "c": 8.159, "alpha": 103.33, "beta": 92.46, "gamma": 91.15}, "sites": [["N", "2i", 0.0532, 0.27, 0.1815], ["N", "2i", 0.2138, 0.6937, 0.305], ["H", "2i", 0.04, 0.4506, 0.6239], ["H", "2i", 0.0522, 0.2324, 0.5389], ["H", "2i", 0.1286, 0.3196, 0.7569], ["H", "2i", 0.1278, 0.8737, 0.1713], ["H", "2i", 0.1841, 0.9537, 0.3894], ["H", "2i", 0.2772, 0.1381, 0.935], ["H", "2i", 0.3296, 0.7691, 0.5609], ["H", "2i", 0.3239, 0.5496, 0.4711], ["H", "2i", 0.4118, 0.0911, 0.6515], ["H", "2i", 0.4497, 0.8351, 0.9734], ["H", "2i", 0.4698, 0.0466, 0.2369], ["H", "2i", 0.4682, 0.3207, 0.5827], ["Cu", "2i", 0.2972, 0.5193, 0.1], ["C", "2i", 0.0164, 0.3281, 0.6518], ["C", "2i", 0.2404, 0.8658, 0.2771], ["C", "2i", 0.3598, 0.6723, 0.4477], ["C", "2i", 0.4443, 0.1849, 0.9213], ["C", "2i", 0.4729, 0.9152, 0.2434], ["O", "2i", 0.0304, 0.3712, 0.0808], ["O", "2i", 0.0931, 0.8358, 0.82], ["O", "2i", 0.2236, 0.2867, 0.2744], ["O", "2i", 0.4382, 0.3584, 0.9247]], "relaxed_in": "r²SCAN+rVV10", "starting_structure": "a measured one from the Crystallography Open Database"}, "values": {"electron_mass_mₑ": 47, "electron_masses_by_direction_mₑ": {"at 2° from [1−1−1]": 21, "at 7° from [110]": "over 50", "at 17° from [101]": "over 50"}, "electron_density_of_states_mass_mₑ": 17, "effective_density_of_conduction_states_at_300_K_per_cm3": 1.7e+21, "distance_to_the_next_conduction_band_of_its_spin_eV": 0.0, "hole_mass_mₑ": "over 50", "hole_masses_by_direction_mₑ": {"at 20° from [10−1]": 49, "at 25° from [110]": "over 50", "at 15° from [1−11]": "over 50"}, "hole_density_of_states_mass_mₑ": 19, "effective_density_of_valence_states_at_300_K_per_cm3": 2.1e+21, "distance_to_the_next_valence_band_of_its_spin_eV": 0.0}, "ground_state": {"method": "r²SCAN+rVV10", "program": "dft", "energy_above_hull_meV_per_atom": 359, "magnetic_order": "antiferromagnetic"}, "notes_on_the_results": {"notes": ["Electrons: 21.3 mₑ at 2° from [1−1−1], 71 at 7° from [110] and 320 at 17° from [101], with a harmonic mean of 46.8. Their density-of-states mass, with all bands and valleys, is 16.9 mₑ. At the edge's own wavevector, the next band of its spin lies 0.04 eV higher. Among the states within 0.1 eV of the edge, that vertical distance falls to zero.", "Holes: 48.6 mₑ at 20° from [10−1], 92 at 25° from [110] and 280 at 15° from [1−11], with a harmonic mean of 86. Their density-of-states mass, with all bands and valleys, is 19.2 mₑ. At the edge's own wavevector, the next band of its spin lies 0.03 eV lower. Among the states within 0.1 eV of the edge, that vertical distance falls to zero.", "The gap of these bands, 1.76 eV, is well under HSE06's, 3.96, but HSE06 can overstate the gaps of such compounds, so either may be the nearer.", "The magnetic cell is twice as large as the crystal's primitive cell. That folds the bands, so the next band can be the same one, brought from another wavevector.", "A check of the slopes at some points suggests that the interpolation makes the holes about 11% too heavy."], "on_the_method": {"known_error": "We have no test on magnets or on crystals of molecules or on bands as narrow as its electrons' and holes', whose masses depend strongly on the functional, and whose real carriers often hop as small polarons."}}, "run_times": {"this_property": ["r²SCAN+rVV10 single point with band energies, 5 runs (96 atoms, 60 k-points, spin-polarised): from 89 s (bands at 2 k-points) to 4.0 min (bands at 320 k-points) on 16 vCPUs (AMD EPYC), summing to 12 min.", "BoltzTraP2, band interpolation and Boltzmann transport (96 atoms, 8 bands, 63 irreducible k-points): 4 s on 4 vCPUs (AMD EPYC).", "Together these used 3.3 vCPU-hours."]}}